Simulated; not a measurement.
{"series": "Y through openings in monolayer 1T-SnS₂", "what_changes": "the opening", "about": "These values are gathered from the members' own records, and the series may have further members that aren't given here. A pair of members is compared in the methods that have both. The methods disagree on it if two put it in opposite orders, each by more than any stated margin, and it's otherwise too close to tell if one is within that margin. Signs are counted likewise. A percentage is null where the mean size is within the margin. Agreement between methods doesn't show that they're right.", "quantities": [{"quantity": "the barrier for one neutral atom to pass through, from where it lands on the upper face (0 where it falls into the opening; a low one can hide a deep trap, as it leaves out the energy to get away), in eV", "methods_and_checks": ["Plane-wave PAW DFT in our DFT code, on a neutral, free-standing sheet. r²SCAN+rVV10 (in TaS₂ and NbS₂, rev-vdW-DF2) relaxed the minima and paths, which the learned potential PET-MAD-S 1.6 proposed, and the other functionals are single points at its structures. The barriers are unchecked, as we found no measured one for a metal's passage through a known opening. Against related measurements, mostly on supported sheets or bulk crystals, r²SCAN+rVV10 missed two of our marks. Taking a top under the free atom's energy plus 0.3 eV as passable, it gave 4 of 5 reported outcomes (3 of them inferred with DFT's help), but not the only one that was blocked, Au at bilayer silica. For K on graphene it gave a binding 46% (0.46 eV) stronger, and a height just over 7% lower, than those on graphite, against marks of 25% and 7%. It met our marks on 6 bond lengths in graphene's holes (1.2% off on average; 4 are EXAFS fits of N-doped carbon powders) and on adatoms' sites and magnetism (5 of 6 right, but not Co's site). The search can miss a lower path or minimum. A second one, with other random starts and twice the effort, moved 5 of 58 random cases' barriers by over 0.1 eV: one down by 0.4 eV (53%), and four up by 8 to 14%. Another learned potential led DFT to a barrier over 0.1 eV lower in 2 of 27 (by 4 to 5%), and to such a deeper minimum in 1 of 28 (by 7% of its binding). Cells about twice as large moved 10 barriers by 0.05 eV on average (1.5% of their mean, but 45% of the smallest), and their binding energies by up to 7%, though the cases that depend most on the k-mesh weren't among them. In 4 cases VASP, on the same structures, differed by up to 0.02 eV in the barrier (at most 8%) and up to 0.13 eV in the binding energy (29% of that one)."], "members": [{"member": "no defect", "note": "A trap lies on the path, out of which the atom has to climb about 3.8 eV in r²SCAN+rVV10, more than the barrier from above. Another proposed path gave no reliable top, and could be lower. The finer k-mesh moved r²SCAN+rVV10's binding energy from 6.22 to 5.90 eV, so it probably depends on the cell's size too. On that mesh the guest leaves a band partly filled, which at this coverage costs an energy that a lone atom wouldn't pay.", "r²SCAN+rVV10": 2.19, "HSE06+rVV10": 2.05, "rev-vdW-DF2": 1.8, "RPBE": 1.69}, {"member": "one S vacancy in the upper face", "note": "A trap lies on the path, out of which the atom has to climb about 2.6 eV in r²SCAN+rVV10, more than the barrier from above. On the way from below the atom meets a trap, out of which it has to climb about 2.4 eV in r²SCAN+rVV10, more than the barrier from that side.", "r²SCAN+rVV10": 0.71, "HSE06+rVV10": 0.73, "rev-vdW-DF2": 0.53, "RPBE": 0.27}, {"member": "two S vacancies, one in each face and as close as they can be", "note": "A trap lies on the path, out of which the atom has to climb about 2.6 eV in r²SCAN+rVV10, more than the barrier from above.", "r²SCAN+rVV10": 1.34, "HSE06+rVV10": 1.43, "rev-vdW-DF2": 1.03, "RPBE": 0.73}], "agreement": {"margin": 0.1, "all methods": {"on_each_member's_sign": {"agree": 3, "disagree": 0}, "on_each_pair's_order": {"agree": 3, "disagree": 0}}, "HSE06+rVV10 against r²SCAN+rVV10": {"on_each_member's_sign": {"agree": 3, "disagree": 0}, "on_each_pair's_order": {"agree": 3, "disagree": 0}, "mean_difference": -0.01, "mean_absolute_difference_as_percent_of_the_mean_size": 5.9, "mean_absolute_difference_in_changes_between_members_as_percent_of_their_mean_size": 15.5}, "rev-vdW-DF2 against r²SCAN+rVV10": {"on_each_member's_sign": {"agree": 3, "disagree": 0}, "on_each_pair's_order": {"agree": 3, "disagree": 0}, "mean_difference": -0.293, "mean_absolute_difference_as_percent_of_the_mean_size": 20.8, "mean_absolute_difference_in_changes_between_members_as_percent_of_their_mean_size": 14.2}, "RPBE against r²SCAN+rVV10": {"on_each_member's_sign": {"agree": 3, "disagree": 0}, "on_each_pair's_order": {"agree": 3, "disagree": 0}, "mean_difference": -0.517, "mean_absolute_difference_as_percent_of_the_mean_size": 36.6, "mean_absolute_difference_in_changes_between_members_as_percent_of_their_mean_size": 11.5}}}, {"quantity": "the atom's binding energy in the deepest minimum that was found at the opening with the sheet's atoms in their places, from the free atom (positive where it binds), in eV", "methods_and_checks": ["Plane-wave PAW DFT in our DFT code, on a neutral, free-standing sheet. r²SCAN+rVV10 (in TaS₂ and NbS₂, rev-vdW-DF2) relaxed the minima and paths, which the learned potential PET-MAD-S 1.6 proposed, and the other functionals are single points at its structures. The barriers are unchecked, as we found no measured one for a metal's passage through a known opening. Against related measurements, mostly on supported sheets or bulk crystals, r²SCAN+rVV10 missed two of our marks. Taking a top under the free atom's energy plus 0.3 eV as passable, it gave 4 of 5 reported outcomes (3 of them inferred with DFT's help), but not the only one that was blocked, Au at bilayer silica. For K on graphene it gave a binding 46% (0.46 eV) stronger, and a height just over 7% lower, than those on graphite, against marks of 25% and 7%. It met our marks on 6 bond lengths in graphene's holes (1.2% off on average; 4 are EXAFS fits of N-doped carbon powders) and on adatoms' sites and magnetism (5 of 6 right, but not Co's site). The search can miss a lower path or minimum. A second one, with other random starts and twice the effort, moved 5 of 58 random cases' barriers by over 0.1 eV: one down by 0.4 eV (53%), and four up by 8 to 14%. Another learned potential led DFT to a barrier over 0.1 eV lower in 2 of 27 (by 4 to 5%), and to such a deeper minimum in 1 of 28 (by 7% of its binding). Cells about twice as large moved 10 barriers by 0.05 eV on average (1.5% of their mean, but 45% of the smallest), and their binding energies by up to 7%, though the cases that depend most on the k-mesh weren't among them. In 4 cases VASP, on the same structures, differed by up to 0.02 eV in the barrier (at most 8%) and up to 0.13 eV in the binding energy (29% of that one)."], "members": [{"member": "no defect", "note": "In r²SCAN+rVV10 a minimum with an atom of the sheet out of its place lies 1.82 eV deeper. Another proposed path gave no reliable top, and could be lower. The finer k-mesh moved r²SCAN+rVV10's binding energy from 6.22 to 5.90 eV, so it probably depends on the cell's size too. On that mesh the guest leaves a band partly filled, which at this coverage costs an energy that a lone atom wouldn't pay.", "r²SCAN+rVV10": 5.9, "HSE06+rVV10": 5.85, "rev-vdW-DF2": 6.02, "RPBE": 5.23}, {"member": "one S vacancy in the upper face", "note": "In r²SCAN+rVV10 a minimum with an atom of the sheet out of its place lies 1.15 eV deeper.", "r²SCAN+rVV10": 6.93, "HSE06+rVV10": 7.01, "rev-vdW-DF2": 6.71, "RPBE": 5.97}, {"member": "two S vacancies, one in each face and as close as they can be", "note": "In r²SCAN+rVV10 a minimum with an atom of the sheet out of its place lies 1.51 eV deeper.", "r²SCAN+rVV10": 6.54, "HSE06+rVV10": 6.61, "rev-vdW-DF2": 6.18, "RPBE": 5.46}], "agreement": {"margin": 0.1, "all methods": {"on_each_member's_sign": {"agree": 3, "disagree": 0}, "on_each_pair's_order": {"agree": 3, "disagree": 0}}, "HSE06+rVV10 against r²SCAN+rVV10": {"on_each_member's_sign": {"agree": 3, "disagree": 0}, "on_each_pair's_order": {"agree": 3, "disagree": 0}, "mean_difference": 0.0333, "mean_absolute_difference_as_percent_of_the_mean_size": 1.0, "mean_absolute_difference_in_changes_between_members_as_percent_of_their_mean_size": 12.6}, "rev-vdW-DF2 against r²SCAN+rVV10": {"on_each_member's_sign": {"agree": 3, "disagree": 0}, "on_each_pair's_order": {"agree": 3, "disagree": 0}, "mean_difference": -0.153, "mean_absolute_difference_as_percent_of_the_mean_size": 3.6, "mean_absolute_difference_in_changes_between_members_as_percent_of_their_mean_size": 46.6}, "RPBE against r²SCAN+rVV10": {"on_each_member's_sign": {"agree": 3, "disagree": 0}, "on_each_pair's_order": {"agree": 3, "disagree": 0}, "mean_difference": -0.903, "mean_absolute_difference_as_percent_of_the_mean_size": 14.0, "mean_absolute_difference_in_changes_between_members_as_percent_of_their_mean_size": 39.8}}}]}